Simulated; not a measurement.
{"formula": "Ag3F2", "space_group": "I4/mmm", "property": "orbital make-up of the electronic states", "method": {"name": "r²SCAN, with Löwdin's projections of the states", "program": "our DFT code", "known_error": "In our tests on 61 crystals, our DFT code and VASP agreed within 0.05 eV on a centre and 1 point on a share nine times in ten, but another choice of orbitals often changes a share by 10 to 60% of itself, and typically moves a centre by 0.1 eV, or by 0.3 for an early metal's d and 0.7 for a metal's p."}, "notes": ["Our DFT code projects the states on free atoms' orbitals, made orthogonal by Löwdin's method, and our own script averages over energy, so counts and shares are approximate.", "A shell's centre is the mean energy of the middle 80% of its filled states, over all its element's atoms, and its marks are the means around their 10% and 90% points. Its count includes its share of the bonds, so a formally empty shell has one too.", "What a shell has below the lowest energy that is counted, as in the 2s bands of N, O and F, is left out, so its count can be short.", "Energies are from the Fermi level, and states are counted down to −12 eV. A shell may have gaps between its marks, so its centre is a mean and needn't be a level. Weight in a distant band can pull a mark far out, and the centre too.", "Densities of states are of both spins, and are converged to about 5%, except beside narrow peaks and in dips. Those at the Fermi level are averaged over about 0.1 eV, so beside a steep edge they take in its tail."], "caution": "Some of these results are doubtful; see the notes after them.", "structure": {"cell": {"a": 2.915, "c": 16.456}, "sites": [["Ag", "2a", 0, 0, 0], ["Ag", "4e", 0, 0, 0.1892], ["F", "4e", 0, 0, 0.4063]], "relaxed_in": "r²SCAN", "starting_structure": "a calculated one from the Alexandria database"}, "values": {"filled_shells": {"Ag 4d": {"electrons_per_atom": 9.9, "centre_eV": -3.51, "lower_mark_eV": -5.4, "upper_mark_eV": -2.1}, "F 2p": {"electrons_per_atom": 5.7, "centre_eV": -4.81, "lower_mark_eV": -6.2, "upper_mark_eV": -2.2}}, "states_at_the_fermi_level_per_eV_per_atom": 0.09, "mean_states_per_eV_per_atom_in_ranges_from_the_fermi_level": {"−1.5 to 0 eV": 0.082, "−0.3 to 0 eV": 0.087, "0 to 0.3 eV": 0.091, "0 to 1.5 eV": 0.11}, "shares_at_the_fermi_level_percent": {"Ag 4d": 15, "F 2p": 15, "the rest": 70}, "states_at_the_fermi_level_per_eV_per_atom_of_its_element": {"Ag 4d": 0.023, "F 2p": 0.033}}, "ground_state": {"method": "r²SCAN", "program": "our DFT code", "energy_above_hull_meV_per_atom": 34, "magnetic_order": "none"}, "notes_on_the_results": {"notes": ["Within 1.5 eV of the Fermi level the density of states, per eV and atom and averaged over about 0.1 eV, is highest (0.13) at +1.40 eV. Within 1.5 eV of the Fermi level it is lowest (0.078) at −0.65 eV.", "The rest of the states lies in shells that aren't named, such as most elements' outer s, or in no orbital, as between the atoms. At the Fermi level it is so large that the named shells are a poor description. Most metals' empty p shells aren't projected on, so their neighbours' counts and shares take in part of that weight.", "The remaining notes are on the crystal's structure and ground state.", "The crystal's relaxation moved far from the starting structure.", "The crystal's relaxation began in space group C2/m with 5 atoms in the primitive cell, and ended within 0.03 Å of the higher symmetry of space group I4/mmm.", "Another structure of this formula, one from our own calculations in space group C2/m, lies 31 meV per atom below the crystal."]}, "run_times": {"this_property": ["Our DFT code, r²SCAN single point with density of states (5 atoms, 12×12×12 k-mesh, 23×23×23 k-mesh for the density of states): 36 s on 16 vCPUs (AMD EPYC)."]}}